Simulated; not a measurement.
{"material": "amorphous SiO₂/largely crystalline HfO₂ with an oxide layer of 75% Ge and 25% Sr", "family": "dipole layers between amorphous silica and largely crystalline hafnia", "design": {"dopant": "Ge", "codopant": "Sr", "share": 25}, "added_cations_1e14_per_cm2": {"Ge": 5.44, "Sr": 1.81}, "method": "Learned potentials made this structure. NEP89 quenched the two films, and PET-MAD relaxed them, and then, with every mass set to 25 u, melted the middle of the stack at 5000 K, held it at 3200 K for 4.5 ps, cooled it to 1400 K in 9 ps and then to 100 K, and relaxed it. r²SCAN at 500 eV (PAW, Γ point, dipole correction) then relaxed it for up to 12 steps, towards 0.12 eV/Å. Atoms tagged 0 stayed where the potentials put them, and those tagged 2 moved as one body. The undoped stacks' and crystalline oxides' values were calculated beforehand in the DFT code, with the same PAW files. A threshold shift is the vacuum step of a blank, which is the same stack with a layer of HfO₂, less this stack's.", "check_against_measurements": "This method missed its check: for six elements, differences between mean shifts were 0.32 V off, where 0.25 was allowed and predicting no change gives 0.44. That supports a large change's direction, and not its size. The other quantities are unchecked. No measured shift was compared for Ge. Measured with Sr alone, in other stacks: the most negative of five caps of unknown dose (Kirsch et al., Applied Physics Letters, 2008), whose shifts were 0.25 to 0.6 V in size (Sivasubramani et al., VLSI Symposium 2007).", "limits": "There is no silicon channel, gate metal or fixed charge, and the layer was put at the interface by hand. The potentials have no explicit long-range electrostatics. PET-MAD's energies favour large dipoles more than r²SCAN's do, so it probably exaggerates differences between layers. The slab's free faces can set its gap. The melt's height is fixed by an assumed volume for each oxide, which the added thickness mostly repeats.", "note": "This is one small glass. Its step scatters from glass to glass by 0.6 to 1.2 V, depending on the layer, so only the mean of many is a prediction. A state's shares are as the DFT code divides it among the atoms, and another division would give other shares.", "zero_of_the_shifts": "The blank only adds HfO₂ to HfO₂, which should shift nothing, yet its vacuum step lies 0.26 ± 0.05 V from that of the stack with no layer, for an unknown cause. So the zero of these shifts is unsure by about that much, and those from the blank were mostly more negative than the measured ones.", "threshold_shift_of_all_cells_V": {"mean": -0.5, "standard_error": 0.07, "cells": 128, "mean_from_the_stack_with_no_layer": -0.235}, "r2SCAN": {"vacuum_step_hafnia_less_silica_eV": 0.173, "slab_gap_eV": 3.123, "highest_filled_state_shares": {"Si": 0.0, "O": 0.94, "Hf": 0.06, "Sr": 0.0, "Ge": 0.0}, "lowest_empty_state_shares": {"Si": 0.1, "O": 0.62, "Hf": 0.06, "Sr": 0.03, "Ge": 0.18}, "threshold_shift_V": -1.646, "largest_force_left_eV_per_angstrom": 0.084, "dopants": {"Ge": {"effective_coordination_number": 4.12, "oxygen_bond_angstrom": 1.776, "share_of_its_oxygens_on_Si": 0.32, "share_of_its_oxygens_on_Hf": 0.6}, "Sr": {"effective_coordination_number": 5.2, "oxygen_bond_angstrom": 2.574, "share_of_its_oxygens_on_Si": 0.55, "share_of_its_oxygens_on_Hf": 0.36}}, "Si_O_Si_bridges": 44, "oxygens_on_one_Si": 9, "O_O_bonds": 0}, "structure_from_the_learned_potentials": {"cell_angstrom": [10.5, 10.5, 29.0], "elements": "Si Si O O O O O Si O O Si O O O Si O O O Si O O Si Si O O O O Si O O O O Si O Si O Si O Si O O O O O Si O Si Si Si O O Si Si O O O O O O Si O O O O O Si O Si Si O Si O O O O Hf O Hf Hf Hf O O O O O O Hf Hf Hf O O O Hf Hf Hf O O O O O Hf O O O O Hf Hf O O Hf O Hf O O O Hf Hf O O O Hf Hf O O Hf O Hf Hf O Hf O Hf O O O O O O O O O O O O O Sr O O O O O Ge O Ge O Ge Ge O O O Ge O Sr O Ge O", "tags": "0001110101000000110010010001101100011110110111111000000001011011000101102221221221121121121221121121222211112222121212121211112221221111111122221111111111111111111111", "positions_angstrom": [[7.484, 8.54, 6.184], [7.099, 0.85, 6.173], [1.597, 6.34, 5.842], [8.143, 0.849, 11.555], [4.973, 5.321, 11.816], [7.643, 8.807, 11.362], [4.735, 9.194, 8.851], [1.302, 10.415, 12.173], [6.748, 2.186, 5.306], [0.631, 0.768, 10.976], [2.865, 2.581, 6.309], [6.34, 3.605, 7.417], [8.898, 7.745, 6.231], [1.711, 3.65, 5.872], [1.023, 4.974, 6.484], [5.766, 0.5, 7.072], [4.037, 5.761, 14.33], [8.28, 4.793, 12.284], [5.43, 6.338, 5.948], [4.28, 2.982, 5.669], [6.528, 2.949, 11.177], [6.027, 9.98, 8.323], [9.657, 0.68, 8.003], [10.0, 3.042, 11.398], [5.428, 6.012, 7.563], [2.886, 7.628, 7.799], [1.308, 4.886, 8.086], [5.341, 5.737, 13.347], [1.599, 6.543, 10.329], [9.919, 5.189, 6.292], [6.677, 0.07, 9.646], [0.2, 5.329, 12.8], [6.574, 5.019, 8.2], [10.076, 2.051, 8.797], [5.82, 3.424, 5.876], [1.723, 2.964, 10.087], [6.907, 1.72, 12.172], [5.532, 0.796, 12.272], [2.08, 7.758, 11.289], [6.456, 7.503, 5.518], [3.806, 1.276, 10.116], [9.946, 5.234, 10.154], [7.07, 8.876, 7.732], [3.074, 7.461, 12.543], [5.225, 3.931, 10.959], [6.368, 5.022, 9.788], [9.786, 4.629, 11.663], [4.068, 1.355, 11.75], [8.033, 10.168, 10.461], [3.097, 2.569, 7.909], [2.08, 8.963, 5.713], [1.762, 10.338, 6.543], [2.645, 7.499, 6.194], [8.332, 1.097, 7.193], [2.472, 10.2, 7.987], [7.482, 9.965, 5.372], [10.321, 6.966, 8.242], [3.028, 8.594, 10.272], [4.007, 6.961, 5.505], [0.598, 5.887, 9.218], [2.87, 0.42, 12.387], [2.395, 1.121, 5.788], [9.194, 10.154, 9.272], [4.204, 3.892, 9.688], [0.201, 0.15, 6.872], [9.241, 6.435, 7.121], [7.943, 5.784, 7.812], [0.317, 2.2, 10.291], [3.154, 8.936, 8.721], [1.0, 8.853, 11.713], [3.189, 2.664, 9.481], [5.884, 4.93, 5.22], [5.589, 4.203, 21.763], [5.591, 7.703, 21.757], [8.117, 0.709, 21.958], [8.16, 5.569, 17.169], [8.114, 7.708, 21.954], [4.332, 0.703, 23.341], [5.269, 0.813, 19.531], [9.582, 4.205, 23.353], [2.862, 7.7, 21.948], [1.363, 7.146, 14.707], [2.321, 10.076, 16.044], [0.342, 0.716, 21.759], [0.737, 1.779, 15.366], [1.579, 5.464, 19.844], [4.334, 4.201, 23.346], [7.994, 1.989, 18.19], [2.212, 9.814, 18.135], [5.622, 2.455, 23.72], [9.887, 6.555, 16.503], [0.338, 4.203, 21.77], [9.583, 7.706, 23.342], [4.51, 6.31, 16.956], [10.342, 3.96, 19.829], [3.183, 2.449, 23.775], [7.767, 7.55, 17.993], [7.335, 4.03, 18.215], [0.374, 9.458, 23.704], [3.965, 7.894, 15.652], [1.751, 9.454, 22.236], [0.34, 7.702, 21.759], [2.866, 0.706, 21.95], [3.184, 9.451, 23.762], [9.539, 5.557, 18.845], [10.28, 0.329, 19.819], [2.85, 3.595, 18.848], [6.091, 7.166, 13.002], [8.433, 5.961, 23.774], [9.586, 0.707, 23.344], [5.593, 0.713, 21.761], [1.747, 2.453, 22.249], [4.055, 2.303, 19.747], [5.622, 9.454, 23.708], [1.463, 2.675, 20.139], [6.999, 5.956, 22.246], [10.059, 6.391, 14.408], [8.114, 4.206, 21.966], [6.348, 5.88, 16.459], [3.184, 5.956, 23.772], [9.4, 8.78, 17.73], [7.001, 9.458, 22.245], [4.828, 7.542, 18.422], [9.398, 2.631, 16.995], [6.39, 7.729, 19.514], [1.64, 9.864, 20.065], [4.331, 7.7, 23.336], [1.746, 5.95, 22.248], [8.435, 9.456, 23.772], [0.949, 6.145, 18.031], [0.373, 5.958, 23.72], [6.998, 2.457, 22.251], [8.801, 7.642, 13.676], [9.305, 2.234, 19.792], [9.658, 8.997, 19.675], [6.697, 9.618, 14.284], [6.787, 5.797, 20.128], [6.578, 9.588, 20.096], [8.698, 0.13, 18.167], [4.112, 10.122, 18.41], [8.435, 2.456, 23.78], [5.622, 5.954, 23.713], [0.374, 2.453, 23.723], [2.863, 4.202, 21.964], [4.151, 2.951, 12.006], [5.693, 7.281, 10.477], [6.685, 2.542, 20.084], [0.563, 10.411, 13.572], [7.509, 2.313, 13.582], [2.57, 2.399, 17.313], [4.687, 4.684, 18.687], [0.735, 2.333, 17.031], [10.024, 9.541, 15.981], [6.106, 4.194, 19.598], [0.747, 0.754, 18.054], [0.783, 0.023, 15.297], [7.346, 8.483, 13.238], [2.683, 5.53, 17.243], [8.729, 4.807, 15.068], [6.169, 1.21, 17.772], [7.781, 4.031, 13.794], [6.172, 4.582, 14.057], [4.994, 10.277, 15.961], [1.055, 8.133, 17.945], [3.017, 7.213, 14.329], [0.79, 3.918, 17.968]]}, "structure_after_r2SCAN": {"cell_angstrom": [10.5, 10.5, 29.0], "elements": "Si Si O O O O O Si O O Si O O O Si O O O Si O O Si Si O O O O Si O O O O Si O Si O Si O Si O O O O O Si O Si Si Si O O Si Si O O O O O O Si O O O O O Si O Si Si O Si O O O O Hf O Hf Hf Hf O O O O O O Hf Hf Hf O O O Hf Hf Hf O O O O O Hf O O O O Hf Hf O O Hf O Hf O O O Hf Hf O O O Hf Hf O O Hf O Hf Hf O Hf O Hf O O O O O O O O O O O O O Sr O O O O O Ge O Ge O Ge Ge O O O Ge O Sr O Ge O", "tags": "0001110101000000110010010001101100011110110111111000000001011011000101102221221221121121121221121121222211112222121212121211112221221111111122221111111111111111111111", "positions_angstrom": [[7.484, 8.54, 6.184], [7.099, 0.85, 6.173], [1.597, 6.34, 5.842], [8.176, 0.84, 11.521], [5.05, 5.303, 11.86], [7.615, 8.811, 11.241], [4.735, 9.194, 8.851], [1.362, 10.447, 12.046], [6.748, 2.186, 5.306], [0.816, 0.672, 10.704], [2.865, 2.581, 6.309], [6.34, 3.605, 7.417], [8.898, 7.745, 6.231], [1.711, 3.65, 5.872], [1.023, 4.974, 6.484], [5.766, 0.5, 7.072], [4.156, 5.896, 14.347], [8.355, 4.719, 12.211], [5.43, 6.338, 5.948], [4.28, 2.982, 5.669], [6.566, 2.936, 11.175], [6.027, 9.98, 8.323], [9.657, 0.68, 8.003], [10.093, 2.946, 11.389], [5.428, 6.012, 7.563], [2.886, 7.628, 7.799], [1.308, 4.886, 8.086], [5.46, 5.757, 13.378], [1.587, 6.569, 10.3], [9.919, 5.189, 6.292], [6.682, 0.138, 9.605], [0.298, 5.294, 12.683], [6.574, 5.019, 8.2], [10.076, 2.051, 8.797], [5.82, 3.424, 5.876], [1.773, 2.992, 10.07], [6.974, 1.724, 12.182], [5.578, 0.818, 12.293], [2.096, 7.76, 11.269], [6.456, 7.503, 5.518], [3.884, 1.304, 10.09], [9.975, 5.148, 10.104], [7.07, 8.876, 7.732], [3.234, 7.428, 12.376], [5.27, 3.929, 10.981], [6.394, 5.019, 9.787], [9.862, 4.54, 11.618], [4.126, 1.359, 11.728], [8.026, 10.184, 10.411], [3.097, 2.569, 7.909], [2.08, 8.963, 5.713], [1.762, 10.338, 6.543], [2.645, 7.499, 6.194], [8.332, 1.097, 7.193], [2.472, 10.2, 7.987], [7.482, 9.965, 5.372], [10.321, 6.966, 8.242], [2.944, 8.681, 10.252], [4.007, 6.961, 5.505], [0.597, 5.877, 9.209], [2.937, 0.396, 12.325], [2.395, 1.121, 5.788], [9.194, 10.138, 9.237], [4.239, 3.918, 9.705], [0.201, 0.15, 6.872], [9.241, 6.435, 7.121], [7.943, 5.784, 7.812], [0.398, 2.165, 10.235], [3.154, 8.936, 8.721], [1.059, 8.83, 11.846], [3.238, 2.686, 9.476], [5.884, 4.93, 5.22], [5.627, 4.624, 21.384], [5.63, 8.125, 21.378], [8.155, 1.131, 21.578], [8.191, 6.016, 16.928], [8.152, 8.129, 21.575], [4.371, 1.125, 22.962], [5.294, 1.228, 19.156], [9.62, 4.627, 22.973], [2.901, 8.122, 21.568], [1.459, 7.249, 14.452], [2.324, 10.449, 15.675], [0.38, 1.138, 21.38], [0.77, 2.184, 14.994], [1.644, 5.85, 19.486], [4.372, 4.623, 22.967], [8.027, 2.383, 17.81], [2.247, 10.215, 17.768], [5.661, 2.877, 23.341], [9.926, 6.913, 16.206], [0.376, 4.625, 21.39], [9.621, 8.128, 22.962], [4.599, 6.611, 16.707], [10.356, 4.382, 19.478], [3.221, 2.871, 23.396], [7.801, 7.982, 17.697], [7.358, 4.433, 17.868], [0.412, 9.88, 23.324], [4.027, 8.217, 15.373], [1.789, 9.876, 21.857], [0.379, 8.124, 21.38], [2.905, 1.128, 21.571], [3.222, 9.873, 23.382], [9.577, 6.012, 18.571], [10.339, 0.797, 19.447], [2.86, 4.022, 18.481], [6.224, 7.156, 12.964], [8.471, 6.383, 23.395], [9.624, 1.129, 22.965], [5.632, 1.135, 21.382], [1.785, 2.875, 21.87], [4.094, 2.738, 19.346], [5.66, 9.876, 23.329], [1.478, 3.078, 19.746], [7.037, 6.377, 21.867], [10.157, 6.5, 14.196], [8.152, 4.628, 21.587], [6.436, 6.341, 16.097], [3.222, 6.378, 23.393], [9.435, 9.188, 17.442], [7.039, 9.88, 21.865], [4.871, 7.955, 18.082], [9.422, 2.981, 16.603], [6.404, 8.161, 19.198], [1.694, 10.31, 19.682], [4.37, 8.122, 22.957], [1.784, 6.372, 21.869], [8.474, 9.878, 23.393], [1.0, 6.56, 17.702], [0.411, 6.38, 23.341], [7.037, 2.879, 21.872], [8.953, 7.742, 13.383], [9.32, 2.676, 19.412], [9.717, 9.458, 19.365], [6.828, 9.69, 14.14], [6.823, 6.206, 19.747], [6.603, 10.027, 19.716], [8.735, 0.545, 17.848], [4.148, 10.54, 18.028], [8.473, 2.878, 23.401], [5.66, 6.376, 23.334], [0.413, 2.875, 23.344], [2.901, 4.624, 21.584], [4.184, 2.949, 12.004], [5.667, 7.254, 10.502], [6.715, 2.935, 19.718], [0.461, 10.79, 13.283], [7.598, 2.325, 13.577], [2.587, 2.876, 16.918], [4.737, 5.09, 18.323], [0.764, 2.758, 16.655], [10.016, 9.939, 15.676], [6.14, 4.59, 19.269], [0.803, 1.172, 17.664], [0.764, 0.425, 14.997], [7.436, 8.518, 13.122], [2.717, 5.921, 16.926], [8.79, 5.024, 14.924], [6.2, 1.611, 17.395], [7.879, 4.057, 13.772], [6.244, 4.542, 14.04], [5.058, 10.597, 15.637], [1.078, 8.542, 17.614], [3.126, 7.35, 14.171], [0.76, 4.351, 17.589]]}, "run_times": ["melt and quench of 2 cells with the learned potential PET-MAD, 64 runs (166 atoms): 2,012 to 7,295 s each on 4 vCPUs (AMD EPYC, Intel Xeon).", "r²SCAN relaxation, 128 runs (166 atoms): 103 to 1,021 s each on 16 vCPUs (AMD EPYC, Intel Xeon).", "HSE06 single point, 4 runs (166 atoms): 735 to 802 s each on 16 vCPUs (AMD EPYC, Intel Xeon)."]}